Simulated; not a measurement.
{"film": "phosphosilicate glass with one P to eight Si", "guest": "Ir", "method": "Plane-wave PAW DFT in our DFT code, at Γ, in fixed periodic cells with one added atom of the guest. Many starts were proposed by a learned potential, and r²SCAN found every structure here, with a cutoff of 330 eV, coarse grids and a held total spin. Energies are single points at those structures, with a free spin and the program's search for lower electronic states, in r²SCAN, r²SCAN+rVV10 and PBEsol at 570 eV, and in HSE06 and DD-PBE0 at 510 eV. (The cutoffs are smooth, and the program's warnings quote their upper ends, 10% higher.) Another method may prefer another site, spin or path than r²SCAN's. DD-PBE0 is PBE0 with 1/ε∞ of exact exchange, here 0.46. A full shell with a wide gap was tested for a magnetic state only in r²SCAN. There is no spin–orbit coupling, and no thermal or zero-point term. A cell's highest filled and lowest empty Kohn–Sham levels are given where they lie at the guest, shifted for its images, which can put them outside the gap.", "cells": "The film is modelled by 5 periodic cells, with no surface, which were chosen from 12 for a low energy and a wide gap. Each was built from chosen groups, with no dangling bond, by Wooten, Winer and Weaire's bond switching on our own rough springs, at a chosen 2.2 g/cm³, so its chemistry is assumed, and a deposited film has more defects. The learned potential PET-MAD-S 1.6 then relaxed each, with or without a brief anneal, and kept whichever of 50 or more local disturbances lowered it, and r²SCAN+rVV10 relaxed it to zero stress. This record uses 3 of them.", "check_against_measurements": "We found no measured energy of solution or charge level to check these against. Ten ions' bonds in silica, two silicate glasses and As₂Se₃ were a mean of 3.7% from those in X-ray absorption, and mostly too long, which missed our mark of 3%. The measured ions have compensating charges nearby, which these lack, and six are in a glass of another composition.", "known_errors": "Cells scatter by a median 0.14 eV, and in 10 trials another seed's first search moved the stablest energy by a mean of 0.15 eV (each about 6% of a typical one), and at worst by 0.65 eV. In cells four times as large, 9 energies at charge +1 moved by a mean of 0.02 eV (about 1%), 16 at +2 by 0.10 eV (2%), and 10 at higher charges by 0.25 eV (5%), and at worst by 0.53 eV. About a tenth of charged sites have a potential that is centred away from the guest, and can be further off. VASP's r²SCAN, at the same structures, differed from 21 energies of solution by a mean of 0.04 eV (1.5%). A search twice as hard found a site over 0.1 eV lower for 16 of 81 charges, and ended that much higher for 3. Real films have rarer and deeper sites, and other defects, than a few small cells do, and their density may differ.", "film_alone": {"atoms_in_a_cell": {"Si": 32, "P": 4, "O": 74}, "density_g_per_cm3": 2.31, "r²SCAN_permittivity_at_Γ_as_a_median_of_three_cells": {"static": 4.0, "optical": 2.19}, "gap_at_Γ_eV": {"r²SCAN": 6.0, "r²SCAN+rVV10": 5.88, "PBEsol": 5.3, "HSE06": 7.1, "DD-PBE0": 10.04}}, "definitions": "An energy of solution is that of moving one atom from its own crystal (fcc Ir, relaxed in each semilocal method on a dense mesh), or from the vacuum, to the lowest site found in a cell. Any electrons go to or from the middle of that method's gap. A real contact sets another Fermi level, and each eV higher adds the charge × 1 eV, so a negative energy needn't mean that the metal dissolves. A charge is the whole cell's, and needn't be the guest's oxidation state. Its images are corrected by Kumagai and Oba's scheme. Charges from −1 to +3 were tried. A learned potential relaxed over 100 starts in a cell, in its voids and its bonds, and at each charge r²SCAN relaxed the lowest few and some others. In cell 1 r²SCAN also started from low sites found there for Ir. The guest replaces no atom, so a slow reaction with the film could end lower. A charge has values only if r²SCAN leaves no loose electron, hole or spin in the film in at least half of the cells, though the film's own bonds may take up or give a pair of electrons. A level under 0 or over the gap lies in a band. Two of the film's atoms count as bonded up to 0.33 Å over their covalent radii's sum, unless both are Si, Ge, B or P and they share two or more N, O or C neighbours. A bond is listed as broken or made only if their distance also changes by over 0.5 Å, and a metal's contacts with metals, Si or Ge aren't listed.", "stablest_charge_at_mid-gap": {"r²SCAN": "0", "r²SCAN+rVV10": "0", "PBEsol": "0", "HSE06": "0", "DD-PBE0": "0"}, "its_mean_energy_of_solution_eV": {"from_its_crystal": {"r²SCAN": 4.08, "r²SCAN+rVV10": 4.14, "PBEsol": 4.57}, "from_the_free_atom": {"r²SCAN": -3.02, "r²SCAN+rVV10": -3.44, "PBEsol": -3.8, "HSE06": -2.45, "DD-PBE0": -2.11}}, "references'_moments_μB": {"the_free_atom": 3.0}, "mean_charge_levels_over_the_valence_edge_eV": {"r²SCAN": {"+3/+2": -0.69, "+2/+1": 1.51, "+1/0": 1.92, "0/−1": 4.04}, "r²SCAN+rVV10": {"+3/+2": -0.69, "+2/+1": 1.54, "+1/0": 1.91, "0/−1": 4.04}, "PBEsol": {"+3/+2": -0.8, "+2/+1": 1.04, "+1/0": 1.92, "0/−1": 3.3}, "HSE06": {"+3/+2": -0.02, "+2/+1": 2.43, "+1/0": 2.87, "0/−1": 4.89}, "DD-PBE0": {"+3/+2": 1.56, "+2/+1": 4.48, "+1/0": 4.68, "0/−1": 7.02}}, "methods_agree_on": {"the_stablest_charge": true, "the_sign_from_its_crystal": true, "the_sign_from_the_free_atom": true}, "by_charge": {"−1": {"mean_from_its_crystal_eV": {"r²SCAN": 5.12, "r²SCAN+rVV10": 5.24, "PBEsol": 5.22}, "mean_from_the_free_atom_eV": {"r²SCAN": -1.98, "r²SCAN+rVV10": -2.33, "PBEsol": -3.15, "HSE06": -1.11, "DD-PBE0": -0.11}, "r²SCAN_lowest_sites": {"cell 1": {"from_its_crystal_eV": 4.3, "charge_correction_in_that_eV": 0.41, "film's_bonds_changed": {"broken": {"Si–O": 1, "P–O": 2}, "made": {"P–O": 1}}, "neighbours_Å": "O 2.01, O 2.05, O 2.20, P 2.21, Si 2.24", "guest's_Bader_charge_e": 0.12, "cell's_moment_μB": 0, "highest_filled_level": {"over_the_film's_valence_edge_eV": 2.7, "share_on_the_guest": 0.52}, "lowest_empty_level": {"over_the_film's_valence_edge_eV": 5.75, "share_on_the_guest": 0.46}, "atoms_within_3.6_Å_of_the_guest_xyz": "O -1.41 -1.22 -0.74; O 1.13 -0.80 -1.51; O 1.75 0.79 1.07; P -1.15 0.96 1.63; Si -0.78 1.47 -1.50; P 1.40 0.34 2.45; O 0.03 0.86 2.95; O -1.94 0.62 -2.32; O 0.48 1.78 -2.48; P -2.21 -0.93 -2.03; O 1.43 -1.22 2.53; O -1.60 2.36 1.62; O -2.28 0.09 2.35; O -1.46 2.91 -1.21; Si 2.29 -1.10 -2.51"}, "cell 2": {"from_its_crystal_eV": 5.72, "charge_correction_in_that_eV": 0.38, "film's_bonds_changed": {"broken": {"Si–O": 1}}, "neighbours_Å": "O 2.01, O 2.15, Si 2.23, Si 2.35", "guest's_Bader_charge_e": -0.69, "cell's_moment_μB": 0, "highest_filled_level": {"over_the_film's_valence_edge_eV": 3.81, "share_on_the_guest": 0.69}, "lowest_empty_level": {"over_the_film's_valence_edge_eV": 6.58, "share_on_the_guest": 0.44}, "atoms_within_3.6_Å_of_the_guest_xyz": "O 0.06 1.49 -1.34; O -0.40 -1.00 1.86; Si 2.16 0.07 -0.53; Si -0.47 -1.56 -1.69; O -1.45 -0.31 -2.52; O 0.37 -2.84 -0.78; Si -0.99 1.21 -2.52; O 2.86 1.25 0.41; O 2.94 -1.28 -0.08; O 0.67 -1.61 -2.91; O 2.82 0.45 -2.00; P -0.55 -2.28 2.60"}, "cell 3": {"from_its_crystal_eV": 5.34, "charge_correction_in_that_eV": 0.41, "film's_bonds_changed": {"broken": {"Si–O": 1}}, "neighbours_Å": "O 2.02, O 2.11, Si 2.15, O 2.64", "guest's_Bader_charge_e": -0.58, "cell's_moment_μB": 0, "highest_filled_level": {"over_the_film's_valence_edge_eV": 5.12, "share_on_the_guest": 0.8}, "atoms_within_3.6_Å_of_the_guest_xyz": "O 1.12 1.63 0.41; O -1.22 -1.69 -0.30; Si 0.76 -0.56 -1.93; O -1.14 1.09 2.12; P 2.63 1.62 0.41; O 3.17 0.22 -0.15; O 1.65 -1.97 -1.89; O -0.47 -0.95 -3.03; O -2.10 2.53 -0.04; O -2.36 0.87 -2.14; Si -2.38 1.86 1.40; O 1.68 0.43 -2.91; P -1.66 -3.08 -0.48"}}}, "0": {"mean_from_its_crystal_eV": {"r²SCAN": 4.08, "r²SCAN+rVV10": 4.14, "PBEsol": 4.57}, "mean_from_the_free_atom_eV": {"r²SCAN": -3.02, "r²SCAN+rVV10": -3.44, "PBEsol": -3.8, "HSE06": -2.45, "DD-PBE0": -2.11}, "r²SCAN_lowest_sites": {"cell 1": {"from_its_crystal_eV": 3.69, "film's_bonds_changed": {"broken": {"P–O": 1}}, "neighbours_Å": "O 1.93, O 2.02, P 2.13", "guest's_Bader_charge_e": 0.48, "cell's_moment_μB": 1.0, "guest's_Hirshfeld_moment_μB": 0.81, "highest_filled_level": {"over_the_film's_valence_edge_eV": 1.66, "share_on_the_guest": 0.82}, "lowest_empty_level": {"over_the_film's_valence_edge_eV": 3.36, "share_on_the_guest": 0.74}, "atoms_within_3.6_Å_of_the_guest_xyz": "O 1.76 -0.54 0.56; O -1.89 0.38 -0.59; P 0.34 -1.30 -1.66; P -2.34 -0.48 -1.75; O -1.20 -1.38 -2.34; O 0.44 -2.79 -1.13; O 1.31 -1.00 -2.71; P 2.67 -0.53 1.79; O 2.37 2.32 0.24; O -0.03 3.22 0.88; O 1.73 -0.04 2.97"}, "cell 2": {"from_its_crystal_eV": 4.64, "film's_bonds_changed": {"broken": {"Si–O": 1}}, "neighbours_Å": "O 1.98, O 2.03, Si 2.23", "guest's_Bader_charge_e": -0.13, "cell's_moment_μB": 1.0, "guest's_Hirshfeld_moment_μB": 0.86, "highest_filled_level": {"over_the_film's_valence_edge_eV": 2.33, "share_on_the_guest": 0.8}, "lowest_empty_level": {"over_the_film's_valence_edge_eV": 3.8, "share_on_the_guest": 0.78}, "atoms_within_3.6_Å_of_the_guest_xyz": "O -0.32 0.68 -1.83; O 0.52 -0.32 1.94; Si 0.48 -1.60 -1.47; Si 0.53 2.01 -2.11; O 1.94 1.96 -1.29; P 0.41 -1.56 2.77; O 0.99 -3.00 -0.71; O 1.66 -1.20 -2.56; O -0.72 -2.09 -2.43; O 3.39 -0.19 -0.40; O 0.70 -2.85 1.98; O -2.93 -0.75 -1.85"}, "cell 3": {"from_its_crystal_eV": 3.92, "film's_bonds_changed": {"broken": {"Si–O": 1}}, "neighbours_Å": "O 1.94, O 2.03, Si 2.20", "guest's_Bader_charge_e": -0.06, "cell's_moment_μB": 1.0, "guest's_Hirshfeld_moment_μB": 0.84, "highest_filled_level": {"over_the_film's_valence_edge_eV": 2.27, "share_on_the_guest": 0.82}, "lowest_empty_level": {"over_the_film's_valence_edge_eV": 3.75, "share_on_the_guest": 0.77}, "atoms_within_3.6_Å_of_the_guest_xyz": "O 1.11 1.52 0.46; O -1.18 -1.64 -0.26; Si 0.77 -0.55 -1.99; O -1.20 1.18 2.12; P 2.65 1.62 0.40; O 1.65 -1.93 -1.87; O -0.51 -0.91 -2.98; O 3.18 0.25 -0.19; O -2.31 0.92 -2.07; O -2.11 2.56 -0.02; O 1.62 0.50 -2.91; Si -2.46 1.95 1.44; P -1.70 -3.01 -0.46"}}}, "+1": {"mean_from_its_crystal_eV": {"r²SCAN": 5.17, "r²SCAN+rVV10": 5.17, "PBEsol": 5.31}, "mean_from_the_free_atom_eV": {"r²SCAN": -1.94, "r²SCAN+rVV10": -2.41, "PBEsol": -3.07, "HSE06": -1.77, "DD-PBE0": -1.77}, "r²SCAN_lowest_sites": {"cell 1": {"from_its_crystal_eV": 5.06, "charge_correction_in_that_eV": 0.37, "film's_bonds_changed": {"broken": {"Si–O": 1}, "made": {"Si–O": 1}}, "neighbours_Å": "O 2.02, O 2.06, O 2.14, O 2.17", "guest's_Bader_charge_e": 0.59, "cell's_moment_μB": 0, "highest_filled_level": {"over_the_film's_valence_edge_eV": 1.9, "share_on_the_guest": 0.82}, "lowest_empty_level": {"over_the_film's_valence_edge_eV": 4.95, "share_on_the_guest": 0.62}, "atoms_within_3.6_Å_of_the_guest_xyz": "O -1.72 0.05 1.04; O -1.18 -1.19 -1.19; O 1.71 -0.44 -1.20; O 1.20 1.23 1.32; P -1.46 -0.01 -2.09; P 0.54 1.08 2.64; O -0.20 0.43 -2.96; P -2.06 1.34 1.71; Si 2.69 -1.47 -0.32; O -2.29 1.26 -1.64; Si 1.36 -0.09 -2.79; O 0.29 -0.37 3.08; O 1.84 -2.54 0.52; O -0.49 -2.60 1.95; O -0.42 3.08 -1.24; O -0.89 1.81 2.69; Si -1.92 2.66 -0.88; O -2.27 2.52 0.75"}, "cell 2": {"from_its_crystal_eV": 5.21, "charge_correction_in_that_eV": 0.36, "film's_bonds_changed": {"broken": {"Si–O": 2}, "made": {"Si–O": 1}}, "neighbours_Å": "O 1.95, O 2.00, O 2.06, Si 2.15, O 2.29", "guest's_Bader_charge_e": 0.39, "cell's_moment_μB": 0, "highest_filled_level": {"over_the_film's_valence_edge_eV": 1.22, "share_on_the_guest": 0.65}, "lowest_empty_level": {"over_the_film's_valence_edge_eV": 4.39, "share_on_the_guest": 0.56}, "atoms_within_3.6_Å_of_the_guest_xyz": "O -0.20 -1.42 1.32; O 0.37 1.15 1.60; O -0.39 -1.14 -1.67; Si 1.93 0.68 -0.69; O 0.74 1.71 -1.33; Si 1.00 -2.41 0.95; P -0.56 -2.61 -1.42; O 2.54 -1.80 0.85; O 0.53 -3.17 -0.46; Si -0.04 3.12 -1.06; O 2.96 1.44 0.30; O 2.77 0.06 -1.90; O -1.61 2.77 -1.08; P 0.83 1.63 2.91; O -2.01 -2.83 -0.91"}, "cell 3": {"from_its_crystal_eV": 5.22, "charge_correction_in_that_eV": 0.41, "film's_bonds_changed": {"broken": {"Si–O": 1}}, "neighbours_Å": "O 1.86, O 1.95, Si 2.31, O 2.66", "guest's_Bader_charge_e": 0.44, "cell's_moment_μB": 2.0, "guest's_Hirshfeld_moment_μB": 1.47, "highest_filled_level": {"over_the_film's_valence_edge_eV": 0.12, "share_on_the_guest": 0.8}, "lowest_empty_level": {"over_the_film's_valence_edge_eV": 1.22, "share_on_the_guest": 0.65}, "atoms_within_3.6_Å_of_the_guest_xyz": "O 1.06 1.53 0.13; O -1.00 -1.66 -0.24; Si 0.80 -0.57 -2.09; O -1.12 1.18 2.11; O 1.66 -1.91 -1.81; P 2.63 1.67 0.34; O -2.22 0.94 -2.05; O -0.51 -0.90 -2.99; O 3.19 0.28 -0.13; O -2.02 2.54 0.00; O 1.64 0.54 -2.90; Si -2.40 1.97 1.46; P -1.65 -3.02 -0.42"}}}, "+2": {"mean_from_its_crystal_eV": {"r²SCAN": 6.65, "r²SCAN+rVV10": 6.57, "PBEsol": 6.92}, "mean_from_the_free_atom_eV": {"r²SCAN": -0.45, "r²SCAN+rVV10": -1.0, "PBEsol": -1.45, "HSE06": -0.65, "DD-PBE0": -1.23}, "r²SCAN_lowest_sites": {"cell 1": {"from_its_crystal_eV": 6.55, "charge_correction_in_that_eV": 1.51, "film's_bonds_changed": {"broken": {"Si–O": 1}, "made": {"Si–O": 1}}, "neighbours_Å": "O 1.99, O 2.04, O 2.10, O 2.11", "guest's_Bader_charge_e": 1.11, "cell's_moment_μB": 1.0, "guest's_Hirshfeld_moment_μB": 0.88, "highest_filled_level": {"over_the_film's_valence_edge_eV": -0.36, "share_on_the_guest": 0.69}, "lowest_empty_level": {"over_the_film's_valence_edge_eV": 0.74, "share_on_the_guest": 0.81}, "atoms_within_3.6_Å_of_the_guest_xyz": "O -1.71 0.14 1.01; O -1.21 -1.02 -1.28; O 1.09 1.17 1.36; O 1.63 -0.43 -1.26; P -1.59 0.04 -2.29; P 0.39 1.16 2.68; O -0.45 -2.36 1.72; O -0.27 0.55 -2.95; P -2.16 1.41 1.68; Si 2.69 -1.47 -0.43; Si 1.28 -0.08 -2.87; O 0.06 -0.25 3.16; O 1.82 -2.57 0.36; O -2.39 1.25 -1.72; O -0.57 3.03 -1.26; O -1.00 1.96 2.61; Si -2.10 2.69 -0.97; O 3.45 -0.56 0.64; O -2.44 2.52 0.66; Si -0.85 -1.62 3.09"}, "cell 2": {"from_its_crystal_eV": 7.07, "charge_correction_in_that_eV": 1.47, "film's_bonds_changed": {"broken": {"Si–O": 1}, "made": {"Si–O": 2}}, "neighbours_Å": "O 1.96, O 1.99, O 2.04, O 2.23", "guest's_Bader_charge_e": 1.05, "cell's_moment_μB": 1.0, "guest's_Hirshfeld_moment_μB": 0.82, "highest_filled_level": {"over_the_film's_valence_edge_eV": -0.28, "share_on_the_guest": 0.73}, "lowest_empty_level": {"over_the_film's_valence_edge_eV": 1.16, "share_on_the_guest": 0.76}, "atoms_within_3.6_Å_of_the_guest_xyz": "O 1.32 1.22 0.77; O -1.79 -0.82 -0.26; O -0.45 0.24 1.97; O 0.72 -0.21 -2.11; Si 0.30 1.80 2.22; P -2.06 -2.03 0.62; O -1.00 -2.23 1.76; Si -0.15 -1.21 2.76; O -0.61 2.75 1.31; Si 2.25 2.14 -0.25; O 0.34 -2.74 -1.47; Si 1.41 -1.76 -2.17; O 1.46 2.28 -1.64; Si 0.85 1.33 -2.78; O 1.47 -1.18 2.88; O 2.77 -1.66 -1.28"}, "cell 3": {"from_its_crystal_eV": 6.34, "charge_correction_in_that_eV": 1.48, "film's_bonds_changed": {"broken": {"Si–O": 1}, "made": {"Si–O": 1}}, "neighbours_Å": "O 2.02, O 2.04, O 2.12, O 2.49, O 2.57", "guest's_Bader_charge_e": 1.16, "cell's_moment_μB": 1.0, "guest's_Hirshfeld_moment_μB": 0.88, "highest_filled_level": {"over_the_film's_valence_edge_eV": -0.26, "share_on_the_guest": 0.76}, "lowest_empty_level": {"over_the_film's_valence_edge_eV": 1.56, "share_on_the_guest": 0.81}, "atoms_within_3.6_Å_of_the_guest_xyz": "O 1.34 0.08 1.50; O -1.27 -0.32 1.56; O 1.22 0.69 -1.59; O -0.57 2.42 0.15; O -0.85 -0.53 -2.36; Si 0.30 0.50 -2.97; P 2.35 1.21 1.52; Si 2.87 0.60 -1.30; P -1.28 -1.28 2.72; O 3.13 1.28 0.18; O 0.97 -3.28 -0.04; O -1.74 -2.98 0.03; Si 0.70 3.36 0.57; O 1.65 2.57 1.67; O 0.09 -1.98 2.93; O 3.24 -0.94 -1.20"}}}, "+3": {"mean_from_its_crystal_eV": {"r²SCAN": 10.34, "r²SCAN+rVV10": 10.2, "PBEsol": 10.37}, "mean_from_the_free_atom_eV": {"r²SCAN": 3.24, "r²SCAN+rVV10": 2.63, "PBEsol": 2.0, "HSE06": 2.92, "DD-PBE0": 2.23}, "r²SCAN_lowest_sites": {"cell 1": {"from_its_crystal_eV": 10.48, "charge_correction_in_that_eV": 3.49, "film's_bonds_changed": {"broken": {"Si–O": 1}, "made": {"Si–O": 1}}, "neighbours_Å": "O 1.96, O 1.97, O 2.02, O 2.04", "guest's_Bader_charge_e": 1.55, "cell's_moment_μB": 2.0, "guest's_Hirshfeld_moment_μB": 1.51, "lowest_empty_level": {"over_the_film's_valence_edge_eV": -1.66, "share_on_the_guest": 0.64}, "atoms_within_3.6_Å_of_the_guest_xyz": "O -1.66 0.26 1.01; O -1.24 -0.89 -1.25; O 0.92 1.20 1.35; O 1.56 -0.41 -1.25; O -0.34 -2.12 1.59; P -1.63 0.13 -2.34; O -0.28 0.63 -2.93; P 0.28 1.25 2.73; Si 2.72 -1.44 -0.48; P -2.21 1.52 1.65; Si 1.27 0.00 -2.90; O 1.87 -2.56 0.28; O -0.09 -0.13 3.22; O -2.43 1.31 -1.74; O -0.63 3.09 -1.30; O 3.39 -0.48 0.61; Si -0.89 -1.56 3.01; O -1.07 2.10 2.61; Si 0.68 -3.32 1.08"}, "cell 2": {"from_its_crystal_eV": 10.59, "charge_correction_in_that_eV": 3.34, "film's_bonds_changed": {"broken": {"Si–O": 2}, "made": {"Si–O": 2}}, "neighbours_Å": "O 1.81, O 1.95, O 2.12, O 2.13", "guest's_Bader_charge_e": 1.45, "cell's_moment_μB": 2.0, "guest's_Hirshfeld_moment_μB": 1.36, "lowest_empty_level": {"over_the_film's_valence_edge_eV": -0.93, "share_on_the_guest": 0.64}, "atoms_within_3.6_Å_of_the_guest_xyz": "O 1.57 0.78 0.43; O -1.81 -0.72 -0.03; O -0.40 0.23 2.06; O 0.68 -0.25 -2.01; P -2.12 -2.00 0.76; O -0.75 2.62 1.30; O 0.34 -2.72 -1.31; O -1.04 -2.21 1.87; Si -0.08 1.82 2.49; Si 1.43 -1.82 -2.08; Si 2.38 2.03 -0.32; Si -0.16 -1.25 2.89; Si 0.84 1.29 -2.77; O 1.62 2.21 -1.72; O 2.78 -1.63 -1.23; O 1.44 -1.27 2.97; O -0.65 1.85 -3.01"}, "cell 3": {"from_its_crystal_eV": 9.95, "charge_correction_in_that_eV": 3.37, "film's_bonds_changed": {"broken": {"Si–O": 2}, "made": {"Si–O": 2}}, "neighbours_Å": "O 1.85, O 1.98, O 2.02, O 2.26", "guest's_Bader_charge_e": 1.5, "cell's_moment_μB": 2.0, "guest's_Hirshfeld_moment_μB": 1.4, "highest_filled_level": {"over_the_film's_valence_edge_eV": -1.83, "share_on_the_guest": 0.75}, "lowest_empty_level": {"over_the_film's_valence_edge_eV": -0.73, "share_on_the_guest": 0.59}, "atoms_within_3.6_Å_of_the_guest_xyz": "O -0.71 1.67 0.32; O 0.58 -1.86 -0.37; O 1.83 0.76 0.39; O -2.15 -0.67 -0.17; O -1.00 0.93 -2.58; Si -1.31 1.83 1.87; O -0.17 1.23 2.78; O 0.92 -0.90 -2.88; Si -0.60 -0.52 -3.13; P 3.18 0.78 -0.32; Si -2.37 -2.00 -1.16; P 0.01 -3.25 -0.67; O -2.61 0.87 1.91; Si -3.30 0.39 0.54; O -1.63 -1.62 -2.54; O 3.00 0.26 -1.76; O -1.52 -3.20 -0.41"}}}}, "doubts": ["Some of these results are doubtful; see the notes after them."], "notes_on_the_results": {"doubts": ["At charge +1, the cells' sites rank quite differently in PBEsol than in r²SCAN, so the mean there is probably too high, and its levels unsure."]}, "run_times": ["the guest's starting places, by geometry alone, 3 runs: 8 to 11 s each on 4 vCPUs (AMD EPYC, Intel Xeon).", "relaxations with a learned potential, and not DFT, 30 runs (111 atoms): 5 to 35 s each on one shared H100.", "relaxations at each charge, in r²SCAN at the searches' cutoff, in our DFT code (111 atoms): 267 s on one H200.", "relaxations at each charge, in r²SCAN at the searches' cutoff, in our DFT code, 6 runs (111 atoms): 631 to 1,358 s each on 4 vCPUs (AMD EPYC, AMD EPYC 9755).", "relaxations of the film with the guest taken out, in r²SCAN at the searches' cutoff, in our DFT code, 7 runs (110 atoms): 178 to 670 s each on 4 vCPUs (AMD EPYC 9755).", "single points in r²SCAN, with the search for lower states, in our DFT code, 7 runs (110 atoms): 66 to 294 s each on 8 vCPUs (AMD EPYC 9755).", "single points in r²SCAN, then r²SCAN+rVV10, then PBEsol, with the search for lower states, in our DFT code, 18 runs (110 to 111 atoms): 50 to 516 s each on 8 vCPUs (AMD EPYC, AMD EPYC 9755, Intel Xeon).", "single points in HSE06, then DD-PBE0, with the search for lower states, in our DFT code, 3 runs (110 atoms): 14 to 17 s each on one H200.", "single points in HSE06, then DD-PBE0, with the search for lower states, in our DFT code, 15 runs (111 atoms): 30 to 57 s each on one H100.", "relaxations at each charge, in r²SCAN at the searches' cutoff, in our DFT code, 2 runs (111 atoms): 284 to 297 s each on one H100.", "the free atom in r²SCAN, in our DFT code (1 atoms): 272 s on 8 vCPUs (AMD EPYC).", "the free atom in r²SCAN+rVV10, in our DFT code (1 atoms): 353 s on 8 vCPUs (AMD EPYC).", "the free atom in PBEsol, in our DFT code (1 atoms): 389 s on 8 vCPUs (AMD EPYC).", "the free atom in HSE06, in our DFT code (1 atoms): 138 s on 8 vCPUs (AMD EPYC).", "the free atom in DD-PBE0, in our DFT code (1 atoms): 165 s on 8 vCPUs (AMD EPYC).", "the guest's own crystal, relaxed in r²SCAN, in our DFT code (1 atoms): 13 s on 8 vCPUs (AMD EPYC).", "the guest's own crystal, relaxed in r²SCAN+rVV10, in our DFT code (1 atoms): 15 s on 8 vCPUs (AMD EPYC).", "the guest's own crystal, relaxed in PBEsol, in our DFT code (1 atoms): 10 s on 8 vCPUs (AMD EPYC)."]}